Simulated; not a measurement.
{"material": "amorphous Si₉₂B₈ at 2.429 g/cm³", "family": "covalent amorphous films", "design": {"base": "Si", "second": "B", "second_percent": 8, "third": null, "third_percent": 0, "fourth": null, "fourth_percent": 0, "packing": 104}, "nominal_atomic_percent": {"B": 8.0, "Si": 92.0}, "method": "One cell of this glass, which learned potentials quenched from the melt and DFT then relaxed. One cell's values scatter about the glass's. Springs hindered gas molecules from forming while it was hot, and where there is Si they also hinder any O from bonding to C or H. The density is an input. So fast a quench leaves far more dangling bonds than a real film has, and the composition may really crystallise or unmix. VASP then calculated the cells in r²SCAN+rVV10 at one k-point, without spin. A cell counts as relaxed if no force is over 0.15 eV/Å. A learned potential proposes how the ions follow a strain or a field, and directions in which it slides are pinned. That can leave one cell's modulus a fifth too high. The moduli are Voigt's averages, an upper bound. Neighbours are counted within 0.4 Å of the sum of their covalent radii but not across four-membered rings, and their means are over the atoms other than hydrogen. The mean bond length averages each kind of bond's median, and leaves out bonds to hydrogen. The formation energy is from the elements' crystals and molecules, whose runs had their own cutoff and k-meshes, with no correction. The electrons' responses are plain r²SCAN's. The spectrum is of independent electrons on a finer mesh, with the empty bands raised by HSE06's shift. The index is at 633 nm, from ε∞ in a finite field, with that spectrum's dispersion. A defect's absorption can pull a cell's index below √ε∞.", "check_against_measurements": {"summary": "Against measurements on deposited films, at their measured densities, this method's mean error, and its root-mean-square error in a change, were: Young's modulus 15% high and 31% (9 cases, and 4 with no value); index 31% high and 76% (10 cases, and 7 with no value); dielectric constant κ 4% low and 23% (13 cases, and 1 with no value). Over amorphous materials of all sorts, they were 1% high and 2% for 50 bond lengths, and 1% high and 13% for 53 coordination numbers. The index did no better than predicting no change. No formation energy or thermal conductivity was compared.", "properties": {"Young's modulus": {"bar": "missed, with an error in a change of 31%, against a bar of 22% and 143% for predicting no change", "least_change_taken_as_resolved": "37%"}, "dielectric constant κ": {"bar": "missed, with an error in a change of 23%, against a bar of 15% and 40% for predicting no change", "least_change_taken_as_resolved": "27%"}, "mean bond length": {"bar": "missed, with an error in a change of 2.7% among films, against a bar of 2% and 22% for predicting no change", "least_change_taken_as_resolved": "4%"}, "mean coordination number": {"bar": "missed, with an error in a change of 13% (15% among films), against a bar of 10% and 69% for predicting no change", "least_change_taken_as_resolved": "17%"}}, "failed": {"refractive index": "an error in a change of 76%, against a bar of 3.5% and 18% for predicting no change"}}, "atoms_in_the_cell": {"B": 8, "Si": 92}, "density_g_per_cm3": 2.429, "youngs_modulus_gpa": 128.91, "mean_coordination": 4.12, "mean_bond_length_angstrom": 2.291, "formation_energy_ev_per_atom": 0.301, "pressure_gpa": 1.536, "bulk_modulus_gpa": 84.105, "shear_modulus_gpa": 51.79, "hse06_gap_between_levels_at_gamma_ev": 0.473, "failures": ["It gave no response to a field. Its ε∞ was very uneven or far too large, as a level in the gap can make it, and is left out."], "structure_from_the_learned_potential": {"cubic_cell_side_angstrom": 12.222, "positions_angstrom": {"B": [[0.432, 2.441, 1.006], [9.6, 2.193, 6.873], [5.595, 7.677, 8.579], [1.503, 3.697, 0.427], [10.378, 3.062, 5.622], [6.159, 7.167, 3.925], [0.425, 2.162, 2.761], [0.836, 3.696, 2.095]], "Si": [[7.528, 10.117, 5.6], [9.762, 2.938, 10.988], [7.574, 7.277, 8.428], [9.958, 8.148, 3.814], [12.157, 0.233, 8.167], [2.347, 2.96, 3.466], [4.004, 11.193, 9.488], [6.381, 2.958, 0.202], [0.058, 6.456, 0.432], [8.562, 6.605, 6.456], [4.571, 8.352, 3.993], [8.822, 6.932, 11.728], [0.49, 10.453, 9.231], [2.103, 8.999, 12.102], [4.717, 0.38, 6.192], [11.041, 9.084, 5.779], [8.182, 10.161, 1.08], [0.882, 10.953, 11.514], [3.867, 1.434, 2.494], [8.075, 5.573, 9.93], [8.64, 1.19, 9.745], [5.626, 9.712, 8.728], [3.234, 4.713, 0.267], [3.421, 8.952, 6.175], [4.683, 10.346, 2.86], [7.652, 2.673, 6.968], [7.723, 12.0, 4.266], [8.427, 2.494, 2.766], [4.17, 9.603, 0.701], [5.435, 5.756, 5.231], [1.92, 2.064, 11.582], [4.392, 6.968, 7.056], [0.505, 2.251, 9.365], [8.322, 11.837, 11.45], [1.499, 11.301, 4.312], [9.407, 10.449, 6.973], [0.628, 0.53, 5.896], [7.425, 10.166, 10.102], [8.448, 5.74, 1.418], [2.556, 0.22, 0.563], [6.565, 2.034, 8.921], [8.56, 3.522, 0.713], [10.975, 3.327, 7.867], [10.876, 11.769, 11.782], [12.083, 5.46, 2.486], [6.003, 2.416, 3.147], [0.481, 4.746, 11.139], [6.266, 6.383, 2.045], [2.607, 8.021, 10.052], [9.678, 0.594, 3.344], [2.342, 6.865, 0.812], [10.251, 9.391, 1.83], [7.802, 8.001, 4.701], [0.641, 6.016, 5.951], [6.296, 3.907, 10.288], [11.063, 8.872, 9.918], [9.019, 9.13, 8.859], [9.931, 5.859, 3.196], [11.639, 1.738, 11.618], [5.332, 7.612, 0.202], [3.663, 12.02, 4.142], [4.395, 1.053, 8.47], [11.403, 1.733, 4.44], [4.068, 4.63, 10.301], [3.834, 4.799, 3.72], [7.401, 4.683, 5.891], [10.896, 6.978, 6.803], [10.808, 8.144, 12.115], [6.662, 11.43, 2.291], [1.9, 2.483, 5.734], [0.956, 7.026, 3.91], [2.47, 5.63, 7.411], [9.107, 4.07, 4.433], [0.019, 3.83, 5.977], [5.402, 10.408, 6.532], [6.355, 0.563, 0.335], [1.101, 9.121, 5.015], [11.46, 6.758, 9.04], [4.474, 11.562, 11.748], [7.289, 8.638, 11.829], [2.527, 9.698, 8.43], [5.141, 4.335, 1.766], [10.255, 4.779, 9.572], [11.002, 11.588, 1.85], [2.882, 2.778, 9.218], [1.428, 6.108, 9.451], [3.542, 3.546, 7.028], [6.502, 1.524, 5.287], [4.653, 6.946, 10.192], [3.04, 6.885, 3.038], [0.908, 0.224, 2.33], [9.867, 0.449, 7.807]]}}, "structure_relaxed_by_dft": {"cubic_cell_side_angstrom": 12.222, "positions_angstrom": {"B": [[0.464, 2.461, 1.043], [9.577, 2.142, 6.802], [5.556, 7.694, 8.562], [1.603, 3.627, 0.468], [10.361, 3.12, 5.641], [6.236, 7.129, 3.891], [0.405, 2.163, 2.8], [0.889, 3.712, 2.145]], "Si": [[7.491, 10.153, 5.587], [9.842, 2.926, 10.953], [7.532, 7.303, 8.408], [9.981, 8.174, 3.831], [12.178, 0.284, 8.236], [2.367, 2.994, 3.541], [3.974, 11.196, 9.524], [6.43, 2.957, 0.181], [0.052, 6.315, 0.327], [8.548, 6.636, 6.467], [4.688, 8.299, 3.856], [8.811, 7.003, 11.659], [0.365, 10.322, 8.944], [2.072, 8.942, 12.137], [4.701, 0.408, 6.237], [11.057, 9.104, 5.815], [8.187, 10.154, 1.086], [0.134, 10.129, 11.3], [3.932, 1.48, 2.671], [8.029, 5.591, 9.905], [8.65, 1.185, 9.763], [5.599, 9.735, 8.741], [3.296, 4.689, 0.334], [3.327, 9.027, 6.268], [4.709, 10.382, 2.927], [7.648, 2.681, 6.952], [7.712, 12.044, 4.267], [8.503, 2.541, 2.74], [4.133, 9.61, 0.764], [5.44, 5.779, 5.241], [2.019, 1.971, 11.604], [4.368, 7.018, 7.013], [0.5, 2.398, 9.364], [8.327, 11.842, 11.475], [1.466, 11.369, 4.298], [9.404, 10.491, 6.95], [0.65, 0.561, 5.957], [7.394, 10.225, 10.108], [8.518, 5.782, 1.361], [2.855, 0.408, 0.862], [6.601, 2.052, 8.929], [8.622, 3.543, 0.67], [10.948, 3.328, 7.774], [10.793, 11.815, 11.768], [12.102, 5.492, 2.473], [6.092, 2.44, 3.144], [0.668, 4.614, 11.054], [6.313, 6.368, 2.0], [2.584, 8.011, 10.08], [9.697, 0.619, 3.356], [2.323, 6.807, 0.836], [10.265, 9.358, 1.837], [7.823, 8.027, 4.705], [0.607, 6.061, 5.921], [6.293, 3.928, 10.285], [10.998, 8.753, 9.625], [8.914, 9.19, 8.809], [9.945, 5.892, 3.194], [11.759, 1.692, 11.59], [5.306, 7.602, 0.198], [3.65, 12.006, 4.22], [4.443, 1.04, 8.531], [11.409, 1.718, 4.506], [4.088, 4.637, 10.358], [3.857, 4.84, 3.722], [7.395, 4.706, 5.909], [10.875, 6.994, 6.814], [10.89, 8.123, 12.086], [6.677, 11.454, 2.274], [1.907, 2.521, 5.799], [0.938, 7.089, 3.907], [2.444, 5.696, 7.376], [9.086, 4.128, 4.43], [0.021, 3.87, 5.887], [5.373, 10.433, 6.551], [6.346, 0.569, 0.302], [1.108, 9.193, 5.016], [11.454, 6.595, 9.041], [4.454, 11.529, 11.78], [7.245, 8.677, 11.815], [2.514, 9.677, 8.489], [5.217, 4.321, 1.818], [10.117, 4.734, 9.448], [10.972, 11.575, 1.83], [2.974, 2.713, 9.401], [1.449, 6.108, 9.432], [3.486, 3.589, 7.146], [6.474, 1.554, 5.3], [4.629, 6.959, 10.182], [3.019, 6.894, 3.066], [0.891, 0.211, 2.253], [9.893, 0.469, 7.833]]}}, "run_times": ["melt and quenches on learned NEPs in LAMMPS, and an anneal on PET-MAD-S 1.6, 6 runs (100 atoms): 1,949 to 3,816 s each on 4 vCPUs (AMD EPYC, Intel Xeon).", "r²SCAN+rVV10 relaxation in VASP, 6 runs (100 atoms): 294 to 1,524 s each on 16 vCPUs (AMD EPYC, Intel Xeon).", "r²SCAN response to a field in VASP, with no result, 2 runs: 31 to 55 s each on 16 vCPUs (AMD EPYC, Intel Xeon).", "r²SCAN+rVV10 elastic constants in VASP, 6 runs (100 atoms): 483 to 884 s each on 16 vCPUs (AMD EPYC, Intel Xeon).", "HSE06 levels in VASP, 4 runs (100 atoms): 59 to 107 s each on 16 vCPUs (AMD EPYC, Intel Xeon).", "r²SCAN optical spectrum in VASP, 4 runs (100 atoms): 259 to 448 s each on 16 vCPUs (AMD EPYC, Intel Xeon).", "r²SCAN response to a field in VASP, 2 runs (100 atoms): 1,039 to 2,044 s each on 16 vCPUs (AMD EPYC, Intel Xeon).", "r²SCAN+rVV10 force constants in VASP, 2 runs (100 atoms): 418 to 453 s each on 16 vCPUs (AMD EPYC)."]}